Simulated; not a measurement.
{"formula": "MgTi2", "space_group": "I4/mmm", "property": "relaxed structure and formation energy", "method": {"name": "r²SCAN", "program": "dft", "known_error": "On alloys and other crystals with few anions or none in our tests, it missed measured formation enthalpies by 0.05 eV per atom and volumes by 1.5% on average. Its competing phases and elements may have used any of our builds. Put on one zero, their energies agreed within 0.13 meV per atom in nine of ten, but about one magnetic run in fifty ended in another state."}, "notes": ["A learned potential took the relaxation's first steps, and DFT finished it. No distortion of lower symmetry was looked for, except any that an order of spins or orbitals brings, so the crystal may be unstable against one.", "The hull is built from a list of measured and predicted phases of these elements, in the same method. Most of those were relaxed by a learned potential and then loosely by DFT, which in a few left the potential's cell as it was.", "In our tests the cohesive energies of 22 transition metals missed by 0.4 eV per atom on average, and a compound carries its elements' errors in proportion.", "The states at the Fermi level are averaged over about 0.1 eV.", "The formation energy is relative to hcp Mg and ω-Ti (lower in r²SCAN than its usual form)."], "values": {"formation_energy_eV_per_atom": 0.032, "energy_above_hull_meV_per_atom": 32, "cohesive_energy_eV_per_atom": 3.66, "band_gap_eV": 0.0, "states_at_fermi_level_per_eV_per_atom": 0.48, "unenhanced_sommerfeld_coefficient_mJ_per_K2_per_mol_of_atoms": 1.13, "density_g_per_cm3": 3.53, "volume_Å3_per_atom": 18.82, "magnetic_order": "none", "dimensions_of_bonding": 3, "is_polar": false, "nearest_neighbours_Å": {"Ti–Ti": 2.79, "Mg–Mg": 2.84}, "neighbours": {"Mg": "4 Mg at 2.84 Å and 8 Ti at 3.23 Å [cuboctahedron]", "Ti": "8 Ti (4 at 2.79 and 4 at 2.84 Å) and 4 Mg at 3.23 Å [cuboctahedron]"}, "lowest_mixture_of_other_formulas": [{"formula": "Ti", "share_of_atoms": 0.667}, {"formula": "Mg", "share_of_atoms": 0.333}], "energy_above_that_mixture_meV_per_atom": 32}, "structure": {"cell": {"a": 2.842, "c": 13.979}, "sites": [["Mg", "2a", 0, 0, 0], ["Ti", "4e", 0, 0, 0.3195]], "relaxed_in": "r²SCAN", "before_relaxation": {"source": "a calculated one from the Open Quantum Materials Database", "space_group": "Fmmm", "cell": {"a": 4.035, "b": 4.117, "c": 13.11}, "sites": [["Mg", "4a", 0, 0, 0], ["Ti", "8i", 0, 0, 0.321]]}}, "notes_on_the_results": {"notes": ["The crystal's relaxation began in space group Fmmm with 3 atoms in the primitive cell, and ended within 0.03 Å of the higher symmetry of space group I4/mmm.", "Learned potentials relaxed some other structures of this formula and put them higher, and DFT didn't calculate them, so one may still be lower. The nearest are in space groups C2/m, R-3m and Cmcm, and are estimated to lie about 50, 60 and 65 meV per atom higher.", "The relaxed crystal is itself among the listed phases, one built by analogy with a form of Ti₂Zn.", "No lower state came from starting with parallel spins."]}, "run_times": {"relaxation_and_ground_state": ["The learned potential PET-MAD, first guess at the structure, which DFT may not use (3 atoms): 11 s on 4 vCPUs (AMD EPYC).", "r²SCAN single point, 4 runs (3 atoms): from 5 s to 7 s (both of those: 576 k-points, spin-polarised, light settings) on 4 vCPUs (AMD EPYC), summing to 23 s.", "r²SCAN relaxation (3 atoms, 675 k-points, 6 steps): 12 s on 4 vCPUs (AMD EPYC).", "r²SCAN relaxation (3 atoms, 3,888 k-points, 4 steps): 11 s on 16 vCPUs (AMD EPYC).", "r²SCAN single point with band energies (3 atoms, 800 k-points, bands at 346 k-points): 8 s on 4 vCPUs (AMD EPYC).", "Together these used 6.5 vCPU-minutes."]}}